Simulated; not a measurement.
{"formula": "HfNb3O6", "space_group": "R-3", "property": "Seebeck coefficient against doping and temperature", "of": {"carriers": "electrons"}, "method": {"name": "Boltzmann equation at a constant relaxation time, on r²SCAN's bands with spin–orbit coupling", "program": "The DFT code and BoltzTraP2 26.3.1"}, "notes": ["BoltzTraP2 interpolated the bands from 79 k-points that symmetry leaves distinct, and misses further points near the edges by about 1 meV.", "Each mass is that of one parabolic band with as many electrons and the same conductivity or Seebeck coefficient. Those are of the electrons alone, and count the undoped crystal's own among them.", "The values without an axis are for grains of all orientations side by side.", "While one sign of carrier conducts, the coefficient depends on how the relaxation time changes with energy, and not on its length. The second set of values has scattering in proportion to the density of states, which in doped crystals missed measurements by more, nearly always falling short, and sometimes had the wrong sign.", "The highest power factor is sought among the dopings of 10¹⁷ to 10²¹ per cm³ that give the coefficient the carriers' own sign, and leave the Fermi level within 0.5 eV of the gap.", "Doping only moves the Fermi level in the static crystal's bands, which is crude at 10²¹ per cm³. Phonon drag and polarons are left out, and whether the crystal can be so doped or so heated isn't calculated.", "The remaining notes are on the crystal's structure and ground state.", "The gap in r²SCAN is typically 20 to 30% too narrow, by our tests."], "caution": "Some of these results are doubtful; see the notes after them.", "values": {"net_doping_per_cm3": [1e+18, 1e+19, 1e+20, 1e+21], "seebeck_coefficient_microvolt_per_K": {"300 K": [-745, -547, -348, -145], "600 K": [-768, -569, -370, -163], "900 K": [-409, -567, -374, -165]}, "seebeck_coefficient_with_scattering_by_density_of_states_microvolt_per_K": {"300 K": [-745, -547, -350, -158], "600 K": [-784, -585, -386, -183], "900 K": [-135, -576, -390, -183]}, "seebeck_coefficient_by_axis_microvolt_per_K": {"a": {"300 K": [-743, -545, -346, -146], "600 K": [-770, -571, -372, -166], "900 K": [-337, -568, -376, -168]}, "c": {"300 K": [-748, -549, -350, -144], "600 K": [-764, -565, -366, -157], "900 K": [-571, -565, -369, -160]}}, "conductivity_over_relaxation_time_1e18_per_ohm_m_s": {"300 K": [0.0052, 0.051, 0.51, 4.7], "600 K": [0.0038, 0.038, 0.38, 3.4], "900 K": [0.0043, 0.03, 0.29, 2.7]}, "conductivity_over_relaxation_time_by_axis_1e18_per_ohm_m_s": {"a": {"300 K": [0.005, 0.049, 0.49, 4.4], "600 K": [0.0037, 0.037, 0.36, 3.3], "900 K": [0.0044, 0.029, 0.29, 2.6]}, "c": {"300 K": [0.0056, 0.056, 0.55, 5.1], "600 K": [0.0041, 0.041, 0.4, 3.6], "900 K": [0.004, 0.031, 0.31, 2.7]}}, "undoped_seebeck_coefficient_microvolt_per_K": {"900 K": 279}, "undoped_seebeck_coefficient_with_scattering_by_density_of_states_microvolt_per_K": {"900 K": 503}, "undoped_seebeck_coefficient_by_axis_microvolt_per_K": {"a": {"900 K": 367}, "c": {"900 K": -24}}, "undoped_conductivity_over_relaxation_time_1e18_per_ohm_m_s": {"900 K": 0.0037}, "undoped_conductivity_over_relaxation_time_by_axis_1e18_per_ohm_m_s": {"a": {"900 K": 0.0043}, "c": {"900 K": 0.0025}}, "undoped_carriers_of_each_sign_per_cm3": {"900 K": 4.1e+17}, "fermi_level_above_the_conduction_band_bottom_eV": {"300 K": [-0.18, -0.12, -0.06, 0.01], "600 K": [-0.39, -0.27, -0.15, -0.02], "900 K": [-0.6, -0.43, -0.25, -0.06]}, "conductivity_mass_in_electron_masses": {"300 K": [5.5, 5.5, 5.5, 6.1], "600 K": [7.4, 7.4, 7.5, 8.2], "900 K": [9.5, 9.5, 9.6, 11]}, "seebeck_mass_in_electron_masses": {"300 K": [7.0, 7.0, 6.9, 5.8], "600 K": [4.2, 4.2, 4.1, 3.5], "900 K": [2.9, 2.9, 2.8, 2.4]}, "highest_power_factor_over_relaxation_time_1e10_W_per_m_K2_s": {"300 K": 11, "600 K": 9.6, "900 K": 7.7}, "doping_at_that_power_factor_per_cm3": {"300 K": 6e+20, "600 K": 7e+20, "900 K": 7e+20}, "seebeck_coefficient_at_that_power_factor_microvolt_per_K": {"300 K": -190, "600 K": -199, "900 K": -202}, "gap_of_these_bands_eV": 1.27}, "structure": {"cell": {"a": 8.152, "c": 14.552}, "sites": [["Hf", "6c", 0, 0, 0.2246], ["Nb", "18f", 0.0212, 0.2101, 0.4226], ["O", "18f", 0.0223, 0.2041, 0.6726], ["O", "18f", 0.0818, 0.5043, 0.8306]], "relaxed_in": "r²SCAN", "starting_structure": "a guess, made by putting other elements into another crystal's structure, and relaxing or resizing it with learned potentials"}, "ground_state": {"method": "r²SCAN", "program": "dft", "energy_above_hull_meV_per_atom": 0, "magnetic_order": "none"}, "notes_on_the_results": {"notes": ["The undoped crystal's own electrons and holes change the coefficient by 10 μV/K or more up to 10¹⁸ per cm³ at 900 K, and the second set's often at heavier doping and lower temperature too. Those values hang on the gap, and on giving electrons and holes the same relaxation time. r²SCAN usually makes a gap too narrow. HSE06 gives these bands a gap of 2.00 eV.", "The electrons are so heavy that they may hop rather than move in bands, which the calculation assumes.", "The bands have a gap of 1.27 eV, against a gap of 1.27 eV without spin–orbit coupling.", "Within 0.3 eV of their bottom, the conduction bands have minima at the zone-boundary point k = (0, 0.5, 1) (3 valleys). Here k is in the reciprocal axes of the conventional cell. Valleys with a barrier of under 15 meV between them count as one.", "The undoped values hang on the gap, and the coefficient above all on the assumption that electrons and holes have the same relaxation time. At 300 and 600 K the gap is too wide for the sums to give them."], "on_the_method": {"known_error": "In our only tests with gaps over 1 eV in r²SCAN, on three oxides and TiCoSb, whose gaps reach 2.2 eV, it fell short of all 14 measured coefficients, typically by a third."}}, "run_times": {"this_property": ["r²SCAN+SOC single point with band energies, 2 runs (20 atoms, 50 k-points): 28 s (bands at 30 k-points) and 49 s (bands at 89 k-points) on 16 vCPUs (AMD EPYC).", "BoltzTraP2, band interpolation and Boltzmann transport (20 atoms, 13 bands, 79 irreducible k-points): 6 s on 4 vCPUs (AMD EPYC).", "BoltzTraP2, band interpolation and search for valleys (20 atoms, 13 bands, 79 irreducible k-points): 2 s on 4 vCPUs (AMD EPYC).", "Together these used 21 vCPU-minutes."]}}